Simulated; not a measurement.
{"formula": "Mg2NiAu4", "space_group": "I4/mmm", "property": "plasma frequency and Fermi velocity", "method": {"name": "r²SCAN", "program": "The DFT code and BoltzTraP2 26.3.1", "known_error": "In our tests on 28 metals, its plasma frequencies missed the measured ones by 13% in the median and were mostly too high, most of all in the magnets Fe and FeSn, at 1.7 and 2.6 times the measured."}, "notes": ["BoltzTraP2 interpolated the bands from 405 irreducible k-points. The sums over the Fermi surface are at 300 K, without spin–orbit coupling. The plasma frequency is Drude's, unscreened. All electrons are taken to have one mean free path λ, which isn't calculated. Correlations that make electrons heavier are left out."], "structure": {"cell": {"a": 5.576, "c": 7.798}, "sites": [["Mg", "4c", 0, 0.5, 0], ["Ni", "2a", 0, 0, 0], ["Au", "8f", 0.25, 0.25, 0.25]], "relaxed_in": "r²SCAN", "starting_structure": "a calculated one from the Alexandria database"}, "values": {"plasma_frequency_eV": 4.09, "rms_fermi_velocity_1e5_m_per_s": 5.75, "resistivity_times_mean_free_path_1e-16_ohm_m2": 20.0, "lowest_plasma_frequency_eV": 3.42, "highest_plasma_frequency_eV": 4.38, "resistivity_times_mean_free_path_along_best_axis_1e-16_ohm_m2": 19.8, "resistivity_times_mean_free_path_along_worst_axis_1e-16_ohm_m2": 20.6}, "ground_state": {"method": "r²SCAN", "program": "dft", "energy_above_hull_meV_per_atom": 72, "magnetic_order": "none"}, "notes_on_the_results": {"notes": ["The plasma frequency is 4.38 eV in the ab plane and 3.42 along c, with a root mean square of 4.09. On their own k-mesh, these sums have 0.34 states per eV and atom at the Fermi level.", "The resistivity times λ is 19.8 × 10⁻¹⁶ Ω m² in the ab plane and 20.6 along c, with a harmonic mean of 20.0."]}, "run_times": {"this_property": ["r²SCAN single point with band energies, 2 runs (7 atoms, 7×7×7 k-mesh): 15 s (bands at 66 k-points) and 23 s (bands at 163 k-points) on 4 vCPUs (AMD EPYC).", "r²SCAN single point with band energies, 3 runs (7 atoms, 7×7×7 k-mesh): from 9 s (bands at 405 k-points) to 13 s (bands at 320 k-points) on 16 vCPUs (AMD EPYC), summing to 34 s.", "BoltzTraP2, band interpolation and Boltzmann transport, 3 runs (7 atoms, 4 bands): from 14 s (66 irreducible k-points) to 17 s (163 irreducible k-points) on 4 vCPUs (AMD EPYC), summing to 45 s.", "Together these used 15 vCPU-minutes."]}}